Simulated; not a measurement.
{"formula": "Au3In", "space_group": "P6_3/mmc", "property": "band gap", "method": {"name": "HSE06, without phonons or spin–orbit coupling", "program": "dft", "known_error": "In our tests HSE06 closed several narrow gaps, of up to 0.3 eV, and an optical one of 0.75 eV. A zero can also be false where the real crystal has a lower symmetry."}, "structure": {"cell": {"a": 6.047, "c": 4.663}, "sites": [["Au", "6h", 0.8338, 0.6676, 0.25], ["In", "2c", "1/3", "2/3", 0.25]], "relaxed_in": "r²SCAN", "starting_structure": "a calculated one from the Alexandria database"}, "values": {"band_gap_eV": 0.0, "band_gap_with_spin_orbit_eV": null}, "ground_state": {"method": "r²SCAN", "program": "dft", "energy_above_hull_meV_per_atom": 9, "band_gap_eV": 0.0, "band_gap_with_spin_orbit_eV": 0.0, "magnetic_order": "none"}, "notes_on_the_results": {"notes": ["HSE06 with spin–orbit coupling wasn't run, since so plain a metal would have no gap with it either.", "The remaining notes are on the crystal's structure and ground state.", "Another structure of this formula, a measured one (COD 1510500) in space group Pmmn, lies 8 meV per atom below the crystal."]}, "run_times": {"this_property": ["HSE06 single point with band energies (8 atoms, 150 k-points, bands at 8 k-points): 38 s on 16 vCPUs (AMD EPYC)."]}}